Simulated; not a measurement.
{"property": "local vibrational modes of a defect", "host": "4H-SiC", "formula": "SiC", "defect": "B on a site of Si paired with vanadium (V, which isn't a vacancy) on a site of Si", "symbol": "B_Si–V_Si", "charge": "-1", "space_group_of_the_host": "P6_3mc", "series": ["Local modes of B on a site of Si paired with another defect, in 4H-SiC", "Local modes of B_Si–V_Si in 4H-SiC, by charge", "Local modes of B_Si–V_Si(-1) across hosts"], "method": "Every value is calculated by DFT, and not measured, in the plane-wave PAW program VASP 6.6.1, and is in the meta-GGA r²SCAN unless it's under another method's name. The cell has 96 sites, on the lattice of r²SCAN in our DFT code, with one mean-value k-point, a cutoff of 500 eV and the PAW files B_GW, C_GW_new, Si and V_sv_GW. Its charge has a uniform background, and its forces no correction for that. Each run began with a rough one in PBEsol, from neutral atoms, whose mismatch in charge can set off a BRMIX warning there. The form and spin that it starts from were the lowest at this charge in HSE06, in a search of many sites, shapes and spins in our DFT code, on an earlier build, in which this charge is stable for some Fermi levels. That leaves out states whose carrier spreads into the host's bands. Such a search misses a lower form in about 4% of cases. r²SCAN relaxed that start, and moved the light atom (B#1) by ±0.02 Å along three axes. The other force constants began as the perfect supercell's in r²SCAN, with guessed springs for new bonds. Those that a local mode needs were then calculated, by further moves along it, until at least 95% of it lay along calculated moves. That analysis is by our own code. To compare methods, the screened hybrid HSE06 and the GGAs PBEsol and RPBE were each set to relax the defect in that cell, and to move it there along the highest of those modes, up to three (only the highest of a degenerate set), allowing for a small change in their shape. All keep that one lattice. Each method's own would change its values. There is no dispersion term, spin–orbit coupling, temperature or zero-point expansion of the lattice.", "lab_check": "For modes of heavier atoms, r²SCAN passed a check against 45 measured lines in semiconductors, with none in an oxide. It found no mode for one. Its harmonic values of the rest were 2.0% off on average and 9% at worst, and its changes between defects in one host were 8% off, with the right sign in 269 of the 270 that were over 3%. HSE06 was about 2% off, and PBEsol and RPBE 3 to 4% too low. Over both H and heavier atoms, 45 isotope shifts were 4.6% off. Most of the measured lines were read in abstracts, reviews and tables, and no mode in a gap of the host's bands was among them.", "known_error": "In 95 defects in oxides, nitrides and other crystals with wide gaps, a cell of about twice this size changed local modes by 0.5% on average and 2.6% at most, but for one that relaxed otherwise. A 2×2×2 k-mesh changed those of about 120 defects by 0.2% on average and 3% at most. Harder PAW files at 950 eV changed 115 defects' modes by 0.5% on average and 7% at most. Moving every atom changed three defects' by at most 0.2%. A mode near a band's edge can count as local in one cell and not in another, and one can be missed if it's weakly localised, above all in a gap, or if it lies mostly on a displaced neighbour. Under 1,000 cm⁻¹ HSE06's values, which come from its forces, are now and then rough. ", "definitions": "A local mode here lies outside the perfect crystal's phonon bands (over 1% above their top, or in a gap and 2.5% clear of them), and has at least 30% of its kinetic energy on the light atoms and their neighbours. The defect's other atoms may have modes of their own, which are given apart, and only where they were calculated and lie over 2% above the bands. The point group is that of the atoms within about 3 Å of the defect, to 0.05 Å. Modes that it makes degenerate are given as one, at their mean, since the cell's shape and its k-points can split them, and can lower the point group too. Wavenumbers are harmonic unless they're called anharmonic, and are for each element's commonest isotope. Whether a mode shows in infrared absorption or Raman scattering isn't calculated. A light atom's force constants and own wavenumbers are with every other atom held, along its three principal axes, and aren't lines of a spectrum. Its quartiles are those of the wavenumbers among which its kinetic energy along that axis is shared once all atoms move. Inside the host's bands these are rough, since they rest mostly on the perfect crystal's force constants, and are no sharp lines. A small v is a vacancy.", "notes": ["HSE06 has no value for a mode that may mix strongly with others in that method, or that it found unstable.", "PBEsol has no value for a mode that may mix strongly with others in that method, or that it found unstable.", "RPBE has no value for a mode that may mix strongly with others in that method, or that it found unstable."], "structure_in_r²SCAN": {"shape": "One B lies on a 4-fold site of Si, with 4 C at 1.74 to 1.80 Å. One V lies on a 4-fold site of Si, with 4 C at 1.95 to 2.03 Å. Those two atoms are 2.99 Å apart.", "point_group": "C1, but within 0.15 Å of Cs", "atoms_Å": {"B#1": "0.000 0.000 0.000", "C#2": "0.044 0.039 1.738", "C#3": "-0.026 1.650 -0.585", "C#4": "1.421 -0.857 -0.586", "C#5": "-1.478 -0.860 -0.555", "V#6": "-1.517 -0.915 2.413", "C#7": "-1.565 -0.929 4.444"}, "largest_force_left_eV/Å": 0.009}, "electrons_in_r²SCAN": {"net_spin_μB": 1, "moments_in_the_atoms'_spheres_μB": {"V#6": 0.88}, "least_gap_within_one_spin_at_the_k_point_eV": 0.79, "energies_of_other_net_spins_above_it_unrelaxed_eV": {"3 μB": 1.81}}, "top_of_the_host's_phonon_bands_in_r²SCAN": "956 cm⁻¹, from the force constants of a perfect cell of 160 sites. Those lack the long-range field of the longest longitudinal optical waves, which may lie higher, or in a gap. Without that field a gap among the optical bands can also close, and a mode in it then isn't listed.", "local_modes": [{"r²SCAN_wavenumber_cm⁻¹": 720, "degeneracy": 1, "lies": "in the gap between the host's phonon bands, from 627 to 740 cm⁻¹", "motion": "It's mostly a motion of other atoms, with under a tenth of its kinetic energy on B#1.", "shares_of_its_kinetic_energy": {"C#3": 0.22, "C#4": 0.16, "C#2": 0.14, "C#5": 0.08}, "moves_for_a_longest_of_1": {"B#1": "0.02 -0.16 -0.02", "C#2": "-0.30 -0.15 0.73", "C#3": "0.03 0.98 -0.19", "C#4": "0.76 -0.38 -0.13", "C#5": "-0.41 -0.20 -0.38", "V#6": "0.03 0.09 -0.06"}, "changes_of_bonds_with_those_moves": {"B#1–C#2": 0.74, "B#1–C#3": 1.14, "B#1–C#4": 0.74, "B#1–C#5": 0.48}, "by_method_cm⁻¹": {"r²SCAN": 720, "HSE06": 731, "PBEsol": 719, "RPBE": 718}, "methods'_range_as_%_of_their_mean": 1.7}, {"r²SCAN_wavenumber_cm⁻¹": 683, "degeneracy": 1, "lies": "in the gap between the host's phonon bands, from 627 to 740 cm⁻¹", "motion": "It mainly stretches C#3–B#1.", "shares_of_its_kinetic_energy": {"C#3": 0.28, "C#4": 0.18, "B#1": 0.17, "C#7": 0.09, "C#2": 0.03}, "moves_for_a_longest_of_1": {"B#1": "0.23 -0.75 0.25", "C#2": "0.03 -0.05 -0.34", "C#3": "-0.01 0.95 -0.30", "C#4": "-0.70 0.30 0.28", "C#5": "0.17 -0.07 0.13", "V#6": "-0.01 -0.04 -0.05", "C#7": "-0.01 0.04 0.55"}, "changes_of_bonds_with_those_moves": {"B#1–C#2": -0.58, "B#1–C#3": 1.79, "B#1–C#4": -1.27, "B#1–C#5": -0.23}, "isotopes_in_r²SCAN": [{"change": "¹⁰B in place of ¹¹B at B#1", "wavenumber_cm⁻¹": 690, "shift_cm⁻¹": 7.1}], "by_method_cm⁻¹": {"r²SCAN": 683, "HSE06": 708, "PBEsol": 703}, "methods'_range_as_%_of_their_mean": 3.5}, {"r²SCAN_wavenumber_cm⁻¹": 665, "degeneracy": 1, "lies": "in the gap between the host's phonon bands, from 627 to 740 cm⁻¹", "motion": "It mainly stretches C#2–B#1.", "shares_of_its_kinetic_energy": {"B#1": 0.25, "C#2": 0.25, "C#4": 0.1, "C#7": 0.09, "C#3": 0.03}, "moves_for_a_longest_of_1": {"B#1": "0.48 0.35 -0.81", "C#2": "-0.06 -0.05 0.95", "C#3": "0.10 -0.29 0.05", "C#4": "-0.45 0.39 0.13", "C#5": "-0.08 -0.04 -0.25", "V#6": "0.03 -0.02 -0.07", "C#7": "0.05 0.05 0.56"}, "changes_of_bonds_with_those_moves": {"B#1–C#2": 1.73, "B#1–C#3": -0.89, "B#1–C#4": -1.08, "B#1–C#5": 0.47}, "direction_of_B#1's_move": "36° from the c axis", "isotopes_in_r²SCAN": [{"change": "¹⁰B in place of ¹¹B at B#1", "wavenumber_cm⁻¹": 672, "shift_cm⁻¹": 7.5}, {"change": "¹³C in place of ¹²C at C#2", "wavenumber_cm⁻¹": 658, "shift_cm⁻¹": -6.8}]}], "light_atoms_in_r²SCAN": [{"atom": "B#1", "neighbours_Å": {"C#2": 1.738, "C#3": 1.751, "C#4": 1.76, "C#5": 1.798}, "principal_axes": [{"axis": "0.00 -0.67 0.74", "force_constant_eV/Å²": 16.1, "own_wavenumber_cm⁻¹": 631, "quartiles_cm⁻¹": [560, 620, 680]}, {"axis": "-0.56 0.62 0.56", "force_constant_eV/Å²": 15.7, "own_wavenumber_cm⁻¹": 623, "quartiles_cm⁻¹": [530, 620, 680]}, {"axis": "0.83 0.41 0.37", "force_constant_eV/Å²": 13.4, "own_wavenumber_cm⁻¹": 576, "quartiles_cm⁻¹": [510, 570, 610]}]}], "bonds_by_method_Å": {"mean from B#1 to C#2, C#3, C#4 and C#5": {"r²SCAN": 1.762, "HSE06": 1.757, "PBEsol": 1.746, "RPBE": 1.749}}, "host_crystal": {"primitive_cell_Å": ["3.0779 0.0000 0.0000", "-1.5390 2.6655 0.0000", "0.0000 0.0000 10.0772"], "supercell_matrices": {"96 sites": [[4, 2, 0], [-2, 2, 0], [1, 2, 1]]}}, "run_times": ["r²SCAN relaxation, force constants and local modes, in VASP, in the small cell (96 atoms): 12,022 s on 16 vCPUs (AMD EPYC).", "another method's or cell's relaxation and displacements, in VASP, with no result as it passed its time limit: 43,204 s on 32 vCPUs (AMD EPYC).", "HSE06 relaxation and displacements, in VASP, in the small cell, begun again by direct minimisation as density mixing had failed (96 atoms): 41,817 s on 60 vCPUs (AMD EPYC).", "PBEsol relaxation and displacements, in VASP, in the small cell (96 atoms): 1,673 s on 16 vCPUs (AMD EPYC).", "RPBE relaxation and displacements, in VASP, in the small cell (96 atoms): 1,267 s on 16 vCPUs (AMD EPYC).", "r²SCAN single point at another spin, in VASP, in the small cell (96 atoms): 167 s on 16 vCPUs (Intel Xeon)."]}